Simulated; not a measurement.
{"formula": "La3Si", "space_group": "Cmcm", "property": "altermagnetism and spin splitting", "method": {"name": "r²SCAN", "program": "dft", "known_error": "Its classing of a given order agreed with a second analysis for all 137 antiferromagnets in our tests, so it is as sure as the calculated order and structure."}, "notes": ["The remaining notes are on the crystal's structure and ground state.", "r²SCAN can give a metal moments that are too large, or that the real one lacks, and can choose the wrong order."], "structure": {"cell": {"a": 4.273, "b": 12.669, "c": 9.7}, "sites": [["La", "4c", 0, 0.0731, 0.25], ["La", "8f", 0, 0.3541, 0.0515], ["Si", "4c", 0, 0.7543, 0.25]], "relaxed_in": "r²SCAN", "starting_structure": "a calculated one from the Alexandria database"}, "values": {"is_altermagnet": false, "largest_spin_moment_within_a_sphere_μB": 0.16}, "ground_state": {"method": "r²SCAN", "program": "dft", "energy_above_hull_meV_per_atom": 0, "magnetic_order": "antiferromagnetic"}, "notes_on_the_results": {"notes": ["In the calculated order, spins are opposed in all of the La2–La2 pairs at 3.54 Å and in none at 3.83 Å. An element's sites are numbered as they come in the structure. The real crystal's pattern can be another.", "It isn't an altermagnet, since a translation takes one spin's atoms to the other's, which makes the two spins' bands the same at every k-point. None of the orders that were searched is one."]}}